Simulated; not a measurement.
{"formula": "CeFe4As12", "space_group": "Im-3", "property": "magnetic ordering temperature, exchange couplings and magnons", "method": {"name": "r²SCAN linear response, with a classical Monte Carlo", "program": "The DFT code and UppASD 6.0.2"}, "notes": ["The spins are turned slightly, with all the electrons free to relax, and the energy is mapped on E = −Σ J e·e over pairs of unit vectors, so a positive J favours parallel spins.", "The response is on a k-mesh of 343 points, with 182 empty bands and a smearing of 0.1 eV.", "The Curie–Weiss temperature is much rougher than an ordering temperature, and can have the wrong sign where couplings compete.", "The remaining notes are on the crystal's structure and ground state.", "r²SCAN leaves the 4f electron of trivalent Ce at the Fermi level, which can make an insulator a metal. A partly filled 4f shell has several states in r²SCAN, and a calculation can end in one that is up to 0.1 eV per atom above the lowest.", "r²SCAN can give a metal moments that are too large, or that the real one lacks, and can choose the wrong order."], "caution": "Some of these results are doubtful; see the notes after them.", "values": {"curie_temperature_K": null}, "structure": {"cell": {"a": 8.268}, "sites": [["Ce", "2a", 0, 0, 0], ["Fe", "8c", 0.25, 0.25, 0.25], ["As", "24g", 0, 0.1551, 0.3434]], "relaxed_in": "r²SCAN", "starting_structure": "a calculated one from the Materials Project"}, "ground_state": {"method": "r²SCAN", "program": "dft", "energy_above_hull_meV_per_atom": 0, "magnetic_order": "ferrimagnetic"}, "notes_on_the_results": {"notes": ["Because of the f moments of Ce, none of the figures below is given as a value.", "In this calculation it is a metal. Its spins are Ce 0.68 μB, within atomic spheres. The moment on Fe (0.24 μB) counts as induced, and not as a spin. Spin–orbit coupling is left out, and the functional describes the f moments of Ce badly, so what follows may be far from the truth.", "The chief couplings in meV, each with the first atom's number of such neighbours: Ce–Ce +4.30 (8 at 7.16 Å), +3.03 (6 at 8.27 Å), +0.16 (12 at 11.69 Å).", "All of one atom's couplings add up to: Ce +51.5 meV. The model fades them out between 7 and 14 Å, and each sum is of the faded ones, though the chief couplings are given whole.", "In the model this order is stable against every small turn, so no spiral, canting or other order lies lower.", "In a classical Monte Carlo (UppASD) it orders at 162 K, against 199 K in mean field. Moments this small change their size as they turn, which the model leaves out, so the temperatures may be wrong by a factor of two or more. The Curie–Weiss temperature is +199 K.", "Magnons, by UppASD's linear spin-wave theory without anisotropy: their band is 202 meV wide, and no stiffness is given for the long waves, since it would rest on the net moment, and these spins don't add up to the crystal's. The higher magnons would be broadened by the electrons' spin flips. The model holds these small moments at a fixed size, so its magnons may be far off.", "The remaining notes are on the crystal's structure and ground state.", "The ground state's bands, in r²SCAN, touch or overlap only slightly, and that functional can close a real gap."]}, "run_times": {"this_property": ["r²SCAN single point (17 atoms, 4×4×4 k-mesh, spin-polarised, light settings): 14 s on 4 vCPUs (AMD EPYC).", "r²SCAN single point with exchange couplings (17 atoms, 7×7×7 k-mesh, spin-polarised): 10 min on 16 vCPUs (AMD EPYC).", "UppASD, classical Heisenberg Monte Carlo temperature scan with the model's ground state and spin waves (1 spin and 25 couplings per cell, supercells of some thousands of spins): 22 s on 16 vCPUs (AMD EPYC).", "Together these used 2.9 vCPU-hours."]}}